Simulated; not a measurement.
{"formula": "LaTiPt2Cu", "space_group": "I-4m2", "property": "optical response and colour of a metal", "method": {"name": "r²SCAN", "program": "dft", "known_error": "In our tests on 21 metals, its reflectance near 633 nm missed the measured one by 4 percentage points in the median, but by 19 to 28 in copper, TiN and AuAl₂, and in an earlier test by 38 in VN."}, "notes": ["The spectrum is that of independent particles, without local fields or spin–orbit coupling. The free electrons' damping isn't calculated, but taken as 0.1 eV. The transitions between bands are smeared by 0.1 eV, and their lifetimes, which would smooth peaks and dips, are left out.", "A reflectance is a flat surface's at normal incidence, and the colour is that of its mirror reflection in daylight. They and ε are means over polarisations. The film is free-standing and has that mean ε, and the sunlight is AM1.5G. The sphere is far smaller than the wavelength, and a value for a range is a mean over photon energy. The dip is the lowest clear local minimum from 390 to 750 nm, and its place is only rough.", "r²SCAN puts the filled d bands of Cu too high, so any transitions from them begin too low, in a true metal by some tenths of an eV. r²SCAN misplaces the f levels of La, so the transitions from or to them are unreliable.", "The lowest plasmon is taken as the first energy at which ε₁ rises through zero with an ε₂ under 2, or under 5 if that zero is sharp. The strongest peak of energy loss can lie far higher. Over 8 eV ε₁ often grazes zero, so the plasmon can be many eV wide, and another zero could have counted. Its energy hasn't been tested against measurement."], "values": {"unscreened_plasma_energy_of_free_electrons_eV": 3.26, "least_unscreened_plasma_energy_over_polarisations_eV": 2.53, "polarisation_of_plasmon_and_onset": "across c", "lowest_plasmon_eV": 11.74, "interband_onset_eV": null, "reflectance_percent": {"450 nm": 49, "550 nm": 49, "633 nm": 48, "650 nm": 49}, "permittivity_at_633_nm": {"ε1": 5.1, "ε2": 17}, "dip_in_reflectance": {"wavelength_nm": 630, "reflectance_percent": 48}, "interband_ε2": {"0.5 eV": 87, "0.75 eV": 51, "1 eV": 31, "1.25 eV": 23, "1.5 eV": 20, "2 eV": 18, "3 eV": 14, "5 eV": 8.2}, "colour_CIELAB": {"L*": 76, "a*": -1, "b*": -1, "C*": 1}, "sunlight_absorbed_by_an_opaque_piece_percent": 43, "daylight_through_a_10_nm_film_percent": 23, "width_of_hyperbolic_range_eV": 0.0, "absorption_of_a_small_sphere_in_water_um2_per_um3": {"400 to 700 nm": 15, "700 to 1350 nm": 5.8}, "mean_interband_ε2_from_800_to_2500_nm": 39}, "structure": {"cell": {"a": 3.974, "c": 12.233}, "sites": [["La", "2a", 0, 0, 0], ["Ti", "2c", 0, 0.5, 0.25], ["Pt", "4e", 0, 0, 0.3867], ["Cu", "2d", 0, 0.5, 0.75]], "relaxed_in": "r²SCAN", "starting_structure": "a calculated one from the Alexandria database"}, "ground_state": {"method": "r²SCAN", "program": "dft", "energy_above_hull_meV_per_atom": 106, "magnetic_order": "none"}, "notes_on_the_results": {"notes": ["The free electrons' plasma energy is 3.26 eV (3.6 across c and 2.5 along c). The plasmon is given for light polarised across c, where the crystal conducts best. That polarisation's ε₁ first rises through zero at 1.93 eV, but with an ε₂ of 14 that is too damped to count as a plasmon. The lowest zero that is sharp, or has little loss, is the plasmon at 11.74 eV.", "Up to 8 eV, the mean ε₂ of the transitions between bands has a local peak of 14 at 4.0 eV. For light polarised across c, the ε₂ of the transitions between bands is already over 1 at 0.3 eV, the lowest energy that is looked at, so no onset is given. A clear window, in which it stays under 1 just above the plasmon, is looked for only where the plasmon lies under 5 eV.", "At 633 nm, depending on the polarisation, it reflects 47% across c and 52% along c, a contrast of 5 points.", "The absorption of a small sphere of it in water has no strong, clear peak between 0.5 and 5 eV, but rises to 65 μm² per μm³ by 5 eV. The sphere's plasmon needs ε₁ near −3.5 and a small ε₂.", "From 2.34 eV to 3.52 eV, ε₁ is negative for one polarisation and positive for another, and that is the widest of several such stretches. But to count as hyperbolic it has to be larger in size than ε₂ in both, and no such range is 0.05 eV wide. Within that stretch it comes nearest at 3.28 eV, where ε is 3.3 + 12i across c and −3.8 + 9.3i along c."]}, "run_times": {"this_property": ["r²SCAN single point with independent-particle optics (5 atoms, 800 k-points, 400-point k-mesh for the optics, 96 bands, k·p interpolation between the k-points): 77 s on 4 vCPUs (Intel Xeon)."]}}